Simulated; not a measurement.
{"formula": "Y5Ru2Pt", "space_group": "I4/mcm", "property": "Bader charges", "method": {"name": "r²SCAN, with Bader's analysis of the density", "program": "our DFT code", "known_error": "In our tests on over 100 crystals, our DFT code's and VASP's mean charges of an element differed by 0.01 e in the median, and by about 0.3 e at most, in perchlorates, where our DFT code's match a calculation with all the electrons."}, "notes": ["Sites are numbered by element in the order of the structure's list, and are given only where an element's atoms differ by 0.05 e or more.", "A Bader charge is not an oxidation state: in a salt it's usually smaller, and in an alloy it also counts how the atoms share the space.", "Our own script averages the atoms' charges, and gives any maximum of the density on a bond between two like atoms of a non-metal or metalloid to those atoms.", "Electrons between the atoms, as in an electride, count as an atom's unless the density has a maximum there.", "The values leave out spin–orbit coupling."], "caution": "The crystal's structure or ground state is in some doubt; see the notes after the results.", "structure": {"cell": {"a": 7.359, "c": 14.07}, "sites": [["Y", "4c", 0, 0, 0], ["Y", "16l", 0.1762, 0.6762, 0.1407], ["Ru", "8h", 0.3779, 0.8779, 0], ["Pt", "4a", 0, 0, 0.25]], "relaxed_in": "r²SCAN", "starting_structure": "a calculated one from the Alexandria database"}, "values": {"mean_charges_e": {"Y": 1.43, "Ru": -2.15, "Pt": -2.86}, "charges_of_unlike_sites_e": {"Y1": 1.38, "Y2": 1.44}, "mean_basin_volumes_Å3": {"Y": 17.9, "Ru": 29.7, "Pt": 41.4}}, "ground_state": {"method": "r²SCAN", "program": "our DFT code", "energy_above_hull_meV_per_atom": 23, "magnetic_order": "ferromagnetic", "kind_of_order_is_decided_in_this_method": false}, "notes_on_the_results": {"notes": ["The remaining notes are on the crystal's structure and ground state.", "The magnetic order is undecided, since the lowest states are too close to rank with confidence. DFT often gives a metal weak moments that the real one lacks, so this one's may not be real."]}, "run_times": {"this_property": ["Our DFT code, r²SCAN single point with Bader charges (16 atoms, 245 k-points, spin-polarised): 44 s on 16 vCPUs (AMD EPYC)."]}}